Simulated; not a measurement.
{"formula": "Ti2O3", "space_group": "R-3c", "property": "relaxed structure and ground state", "method": {"name": "RPBE", "program": "dft", "in_general": "The crystal is relaxed with density functional theory in a plane-wave PAW code, using RPBE, a GGA functional, with spin. DFT starts from a learned potential's guess (PET-MAD or PET-OMat) where that lies near the starting structure, and from the starting structure too where the guess goes far. A few collinear magnetic orders are tried wherever a moment survives, and the relaxation keeps the starting symmetry unless such an order lowers it. All this is at 0 K, for perfectly ordered crystals, without zero-point energy, spin–orbit coupling, a Hubbard U or long-range dispersion forces."}, "structure": {"cell": {"a": 5.147, "c": 14.088}, "sites": [["Ti", "12c", 0, 0, 0.1553], ["O", "18e", 0.3126, 0, 0.25]], "relaxed_in": "RPBE", "starting_structure": "a measured one from the Crystallography Open Database", "before_relaxation": {"space_group": "R-3c", "cell": {"a": 5.149, "c": 13.642}, "sites": [["Ti", "12c", 0, 0, 0.155], ["O", "18e", 0.317, 0, 0.25]]}}, "values": {"volume_Å3_per_atom": 10.78, "density_g_per_cm3": 4.43, "formation_energy_eV_per_atom": -2.695, "band_gap_eV": 0.0, "magnetic_order": "none"}, "measured": ["Measured at an unlisted temperature: a = 5.149 Å and c = 13.642 Å (Zeitschrift für Kristallographie 117, 235, 1962; COD 9008082). The relaxed volume is 3.2% larger. In the measured cell, the relaxed fractional coordinates put every atom within 0.03 Å of its measured place."], "notes_on_the_results": {"notes": ["Relaxed Ti₂O₃: space group R-3c, 10 atoms in the primitive cell, 10.78 Å³ per atom, 4.43 g/cm³", "Neighbours: Ti has 6 O (3 at 2.04 and 3 at 2.09 Å) [TiO₆ octahedron, angles 84 to 97°]. O has 4 Ti (2 at 2.04 and 2 at 2.09 Å). The shortest Ti–Ti distance is 2.67 Å.", "Formation energy: −2.695 eV per atom, from hcp Ti (space group P6_3/mmc) and O₂ molecules.", "Magnetism: no moments. No lower state came from starting with parallel or opposed spins.", "Band gap (RPBE): none, so it is a metal. The density of states at the Fermi level, averaged over about 0.1 eV, is 0.39 per eV per atom."]}, "run_times": {"this_calculation": ["RPBE single point, 11 runs: from 2 s (10 atoms, 196 k-points, light settings) to 35 s (20 atoms, 100 k-points, spin-polarised, light settings) on 4 vCPUs, summing to 2.0 min.", "RPBE relaxation (10 atoms, 432 k-points, 8 steps): 40 s on 4 vCPUs (AMD EPYC).", "RPBE single point with band energies (10 atoms, 432 k-points, bands at 247 k-points): 8 s on 4 vCPUs (AMD EPYC).", "Together these used 11 vCPU-minutes."]}}